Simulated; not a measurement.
{"formula": "Mg2CdZn2S5", "space_group": "I-4m2", "property": "relaxed structure and formation energy", "method": {"name": "r²SCAN", "program": "dft", "known_error": "On compounds other than oxides and halides in our tests, it missed measured formation enthalpies by 0.06 eV per atom and volumes by 1.6% on average. Its competing phases and elements may have used any of our builds. Put on one zero, their energies agreed within 0.13 meV per atom in nine of ten, but about one magnetic run in fifty ended in another state."}, "notes": ["A learned potential took the relaxation's first steps, and DFT finished it. No distortion of lower symmetry was looked for, except any that an order of spins or orbitals brings, so the crystal may be unstable against one.", "The hull is built from a list of measured and predicted phases of these elements, in the same method. Most of those were relaxed by a learned potential and then loosely by DFT, which in a few left the potential's cell as it was.", "A label such as S1 counts that element's sites, in the structure's order.", "Our list of phases has no other structure of this formula, so none was compared.", "The gap in r²SCAN is typically 20 to 30% too narrow, by our tests."], "values": {"formation_energy_eV_per_atom": -1.199, "energy_above_hull_meV_per_atom": 26, "cohesive_energy_eV_per_atom": 3.42, "band_gap_eV": 2.81, "gap_is_direct": true, "least_direct_gap_eV": 2.81, "density_g_per_cm3": 3.43, "volume_Å3_per_atom": 21.88, "magnetic_order": "none", "dimensions_of_bonding": 3, "is_polar": false, "nearest_neighbours_Å": {"Zn–S": 2.36, "Mg–S": 2.43, "Cd–S": 2.53}, "neighbours": {"Mg": "4 S (2 at 2.43 and 2 at 2.44 Å) [MgS₄ tetrahedron]", "Cd": "4 S at 2.53 Å [CdS₄ tetrahedron, angles 103 to 113°]", "Zn": "4 S at 2.36 Å [ZnS₄ tetrahedron, angles 108 to 114°]", "S1": "4 Zn at 2.36 Å", "S2": "2 Mg at 2.43 Å and 2 Cd at 2.53 Å", "S3": "2 Zn at 2.36 Å and 2 Mg at 2.44 Å"}, "shortest_distances_of_other_pairs_Å": {"Zn–Zn": 3.8, "Mg–Zn": 3.91, "Mg–Mg": 3.94, "Cd–Cd": 3.94}, "lowest_mixture_of_other_formulas": [{"formula": "MgS", "space_group": "Fm-3m", "share_of_atoms": 0.4, "formation_energy_eV_per_atom": -1.677, "structure_is_from": "the Materials Project"}, {"formula": "ZnS", "space_group": "F-43m", "share_of_atoms": 0.4, "formation_energy_eV_per_atom": -0.982, "structure_is_from": "the Materials Project"}, {"formula": "CdS", "space_group": "P6_3mc", "share_of_atoms": 0.2, "formation_energy_eV_per_atom": -0.81, "structure_is_from": "the Materials Project"}], "energy_above_that_mixture_meV_per_atom": 26}, "structure": {"cell": {"a": 3.943, "c": 28.148}, "sites": [["Mg", "4e", 0, 0, 0.3931], ["Cd", "2a", 0, 0, 0], ["Zn", "4e", 0, 0, 0.2041], ["S", "2c", 0, 0.5, 0.25], ["S", "4f", 0, 0.5, 0.0562], ["S", "4f", 0, 0.5, 0.6581]], "relaxed_in": "r²SCAN", "before_relaxation": {"source": "a calculated one, made by putting other elements into a structure from the Materials Project or the Crystallography Open Database and relaxing it with the learned potential PET-OMat", "space_group": "I-4m2", "cell": {"a": 3.982, "c": 28.348}, "sites": [["Mg", "4e", 0, 0, 0.3933], ["Cd", "2a", 0, 0, 0], ["Zn", "4e", 0, 0, 0.2038], ["S", "2c", 0, 0.5, 0.25], ["S", "4f", 0, 0.5, 0.0561], ["S", "4f", 0, 0.5, 0.6576]]}}, "notes_on_the_results": {"notes": ["Through its 4 S, Mg shares corners with 4 Mg (Mg–S–Mg 108°), 4 Cd and 4 Zn. Through its 4 S, Cd shares corners with 8 Mg and 4 Cd (Cd–S–Cd 103°). Through its 4 S, Zn shares corners with 4 Mg and 8 Zn (Zn–S–Zn 107 to 114°).", "The formation energy is relative to hcp Mg, hcp Cd, hcp Zn and orthorhombic S₈.", "No moments survive from a start with parallel spins.", "The band gap is direct, at Γ."]}, "run_times": {"relaxation_and_ground_state": ["The learned potential PET-MAD, first guess at the structure, which DFT may not use (10 atoms): 9 s on 4 vCPUs (AMD EPYC).", "r²SCAN single point, 2 runs (10 atoms): 7 s (49 k-points, spin-polarised) and 8 s (200 k-points) on 4 vCPUs (AMD EPYC 9R45).", "r²SCAN relaxation (10 atoms, 49 k-points, 3 steps): 5 s on 16 vCPUs (AMD EPYC).", "r²SCAN single point with band energies, 2 runs (10 atoms, 49 k-points): 7 s (bands at 3 k-points) and 14 s (bands at 44 k-points) on 4 vCPUs (Intel Xeon).", "Together these used 4.3 vCPU-minutes."]}}